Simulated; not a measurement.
{"formula": "NpRu2RhB2", "space_group": "Cmmm", "property": "magnetic ground state among collinear orders", "method": {"name": "r²SCAN", "program": "dft", "known_error": "On compounds of Ce, Yb and the actinides in our tests, it told rightly whether a magnet has a net moment or is an antiferromagnet in 29 of 41, and gave moments to 30 of 43 that have no magnetic order."}, "notes": ["The moments are spins alone, and a site's is that within a sphere whose radius is about 0.4 of its atom's shortest bond.", "The values with spin–orbit coupling rest on a further run, with no atom moved and the spins started along c. All the others leave it out. A small change in an actinide's spin doesn't show that the coupling matters little.", "The polarisation is averaged over about 0.1 eV.", "A partly filled 5f shell has several states in r²SCAN, and a calculation can end in one that is up to 0.1 eV per atom above the lowest, with another gap and another ranking of the magnetic orders. In our tests, r²SCAN's volumes for metals with moments on uranium, plutonium or americium ran from 6% too small to 15% too large.", "The moments on neptunium are the spins alone, without the orbital moment, which opposes the spin and is usually as large or larger. The real moments on neptunium, and their order, may be quite different, and in many such metals they vanish.", "The fillings of the 5f orbitals in these states weren't compared, so some of the difference between them may not be a coupling of the spins.", "DFT can miss strong correlation in the 5f bands of neptunium, so the real states at the Fermi level may be quite different.", "r²SCAN can give a metal moments that are too large, or that the real one lacks, and can choose the wrong order."], "caution": "Some of these results are doubtful; see the notes after them.", "values": {"magnetic_order": "ferromagnetic", "kind_of_order_is_decided_in_this_method": true, "net_moment_μB_per_formula_unit": 3.47, "magnetisation_T": 0.51, "site_moments_μB": {"Np": 3.49, "Ru": -0.21}, "spin_polarisation_at_fermi_level_percent": 60, "with_spin_orbit": {"sizes_of_spin_moments_μB": {"Np": 3.29, "Ru": 0.18}, "net_spin_moment_μB_per_formula_unit": 3.34}, "without_it_on_the_same_k_points": {"sizes_of_spin_moments_μB": {"Np": 3.51, "Ru": 0.19}, "net_spin_moment_μB_per_formula_unit": 3.54}, "list_of_orders": [{"order": "parallel spins", "energy_meV_per_magnetic_atom": 0}, {"order": "spins opposed in none of the Np–Np pairs at 2.96 Å and 1/4 at 5.49 Å", "energy_meV_per_magnetic_atom": 16.3}, {"order": "spins opposed in none of the Np–Np pairs at 2.96 Å and half at 5.49 Å", "energy_meV_per_magnetic_atom": 29}, {"order": "spins opposed in none of the Np–Np pairs at 2.96 Å and all at 5.49 Å", "energy_meV_per_magnetic_atom": 42}, {"order": "spins opposed in all of the Np–Np pairs at 2.96 Å and all at 5.49 Å", "energy_meV_per_magnetic_atom": 126}]}, "structure": {"cell": {"a": 5.613, "b": 9.433, "c": 2.963}, "sites": [["Np", "2a", 0, 0, 0], ["Ru", "4f", 0.25, 0.25, 0.5], ["Rh", "2c", 0.5, 0, 0.5], ["B", "4i", 0, 0.3279, 0]], "relaxed_in": "r²SCAN", "starting_structure": "a guess, made by putting other elements into another crystal's structure, and relaxing or resizing it with learned potentials"}, "ground_state": {"method": "r²SCAN", "program": "dft", "energy_above_hull_meV_per_atom": 0}, "notes_on_the_results": {"notes": ["By their coarse meshes of k-points, the list's energies can be several meV off.", "This is the lowest state found from eight collinear starts. The list's distances and energies, per Np, are from rougher runs with fewer k-points, on the structure relaxed from parallel spins. With the two compared states relaxed and with the full k-points, the best other state of short period (spins opposed in none of the pairs at 2.96 Å and half at 5.49 Å) lies 27 meV per Np higher. An order that turns over less often, as with two layers up and two down, or unevenly, as with one spin in four, lies closer to parallel spins, at +16.5 meV per Np with the full k-points, but isn't counted as the best other state. The list leaves out further states, from +155 up."]}}